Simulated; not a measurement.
{"formula": "C12H10Br2Te", "space_group": "I4_1", "property": "relaxed structure and formation energy", "method": {"name": "r²SCAN+rVV10", "program": "dft", "known_error": "On molecular and organic crystals with hydrogen in our tests, none with a Hubbard U, it put 14 formation energies 0.1 eV per atom below their measured enthalpies, and made volumes 5% too small, on average. Its competing phases and elements may have used any of our builds. Put on one zero, their energies agreed within 0.13 meV per atom in nine of ten, but about one magnetic run in fifty ended in another state."}, "notes": ["The values with spin–orbit coupling rest on a further run, with no atom moved. All the others leave it out.", "The hull is built from a list of measured and predicted phases of these elements, in the same method. Most of those were relaxed by a learned potential and then loosely by DFT, which in a few left the potential's cell as it was.", "The formation energy leaves out zero-point energy, which matters with so much hydrogen.", "The cohesive energy is relative to free atoms, and not to free molecules.", "An organic compound can lie far above the hull and still keep, since its bonds change only over high barriers.", "The groups are judged by their atoms' distances, and leave out bonds to metals.", "A label such as C1 counts that element's sites, in the structure's order.", "Our list of phases has no other structure of this formula, so none was compared.", "In a crystal of molecules, the gap in r²SCAN+rVV10 was typically 35 to 45% narrower than by G₀W₀ in our tests."], "structure": {"cell": {"a": 11.363, "c": 9.444}, "sites": [["C", "8b", 0.0043, 0.6406, 0], ["C", "8b", 0.0047, 0.8284, 0.1853], ["C", "8b", 0.0828, 0.3522, 0.1032], ["C", "8b", 0.082, 0.2573, 0.1961], ["C", "8b", 0.0914, 0.8201, 0.0822], ["C", "8b", 0.0915, 0.7258, 0.9881], ["H", "8b", 0.0053, 0.9015, 0.259], ["H", "8b", 0.0815, 0.1508, 0.8616], ["H", "8b", 0.1135, 0.6595, 0.3245], ["H", "8b", 0.1491, 0.251, 0.2771], ["H", "8b", 0.1594, 0.7192, 0.9082], ["Te", "4a", 0, 0, 0.6001], ["Br", "8b", 0.0088, 0.2378, 0.5946]], "relaxed_in": "r²SCAN+rVV10", "before_relaxation": {"source": "a measured one from the Crystallography Open Database", "space_group": "I4_1", "cell": {"a": 11.434, "c": 9.807}, "sites": [["C", "8b", 0.0041, 0.6395, 0], ["C", "8b", 0.0043, 0.8231, 0.1791], ["C", "8b", 0.0804, 0.3546, 0.1018], ["C", "8b", 0.0807, 0.2617, 0.1909], ["C", "8b", 0.087, 0.8178, 0.0819], ["C", "8b", 0.0883, 0.7239, 0.9894], ["H", "8b", 0.0045, 0.8854, 0.2399], ["H", "8b", 0.0868, 0.1364, 0.8596], ["H", "8b", 0.1237, 0.6433, 0.3258], ["H", "8b", 0.1376, 0.2561, 0.2583], ["H", "8b", 0.1455, 0.7192, 0.9222], ["Te", "4a", 0, 0, 0.6058], ["Br", "8b", 0.0094, 0.2343, 0.5994]]}}, "values": {"formation_energy_eV_per_atom": -0.005, "energy_above_hull_meV_per_atom": 165, "cohesive_energy_eV_per_atom": 4.86, "band_gap_eV": 3.0, "gap_is_direct": false, "least_direct_gap_eV": 3.14, "density_g_per_cm3": 2.41, "volume_Å3_per_atom": 12.19, "magnetic_order": "none", "formation_energy_with_spin_orbit_eV_per_atom": -0.003, "band_gap_with_spin_orbit_eV": 2.95, "least_direct_gap_with_spin_orbit_eV": 3.02, "covalent_groups_of_non_metals_per_formula_unit": {"C12H10Br2Te": 1}, "dimensions_of_bonding": 0, "is_polar": true, "nearest_neighbours_Å": {"C–H": 1.08, "C–C": 1.39, "C–Te": 2.14, "Te–Br": 2.7}, "neighbours": {"C1": "2 C at 1.39 Å (122° apart) and 1 Te at 2.14 Å", "C2, C3, C4, C5 and C6": "1 H at 1.08 Å and 2 C at 1.39 Å (C–C–C 119 to 120°)", "H1, H2, H3, H4 and H5": "1 C at 1.08 Å", "Te": "2 C at 2.14 Å (97° apart) and 2 Br at 2.70 Å", "Br": "1 Te at 2.70 Å"}, "lowest_mixture_of_other_formulas": [{"formula": "CH4", "space_group": "I-43m", "share_of_atoms": 0.5, "formation_energy_eV_per_atom": -0.258, "structure_is_from": "the Materials Project"}, {"formula": "C", "share_of_atoms": 0.38}, {"formula": "TeBr4", "space_group": "C2/c", "share_of_atoms": 0.086, "formation_energy_eV_per_atom": -0.4, "structure_is_from": "the Materials Project"}, {"formula": "Te2Br", "space_group": "Pnma", "share_of_atoms": 0.034, "formation_energy_eV_per_atom": -0.183, "structure_is_from": "the Materials Project"}], "energy_above_that_mixture_meV_per_atom": 165}, "measured": ["Measured at 295 K: a = 11.434 Å and c = 9.807 Å (Beckmann et al., Acta Crystallographica E, 2004; COD 2204673). The relaxed volume is 4.9% smaller. In the measured cell, the relaxed fractional coordinates put every atom but H within 0.09 Å of its measured place, and every H within 0.26 Å. A measured place of H is often rough, above all where it was found with X-rays, which hardly see H and put it too near the atom that it is bonded to."], "notes_on_the_results": {"notes": ["DFT reaches this structure both by itself and after a learned potential has taken the relaxation's first steps. No distortion of lower symmetry was looked for, except any that an order of spins or orbitals brings, so the crystal may be unstable against one.", "The strongest bonds, judged by their lengths, form separate C₁₂H₁₀TeBr₂ groups, and the shortest contact between those is H–H at 2.24 Å. Between atoms other than H it is C–C at 3.49 Å.", "The formation energy is relative to graphite, H₂ molecules, trigonal Te and solid Br₂.", "No moments survive from a start with parallel spins.", "The band gap is indirect, from Γ to the zone-boundary point k = (1, 0, 0). The least direct gap lies at a point near k = (0, 0, 0.44). Here k is in the reciprocal axes of the conventional cell."]}, "run_times": {"relaxation_and_ground_state": ["The learned potential PET-MAD, first guess at the structure, which DFT may not use (50 atoms): 31 s on 4 vCPUs (AMD EPYC).", "r²SCAN+rVV10 single point, 3 runs (50 atoms, 3×3×3 k-mesh): from 10 s to 19 s (spin-polarised) on 16 vCPUs (Intel Xeon), summing to 48 s.", "r²SCAN+rVV10 relaxation, 4 runs (50 atoms): from 10 s (3×3×3 k-mesh, 2 steps) to 25 s (3×3×3 k-mesh, 10 steps) on 16 vCPUs, summing to 58 s.", "r²SCAN+rVV10 single point with band energies, 2 runs (50 atoms, 3×3×3 k-mesh): 16 s (bands at 12 k-points) and 19 s (bands at 27 k-points) on 16 vCPUs (Intel Xeon).", "r²SCAN+rVV10+SOC single point with band energies (50 atoms, 3×3×3 k-mesh, bands at 9 k-points): 36 s on 16 vCPUs (Intel Xeon).", "Together these used 49 vCPU-minutes."]}}